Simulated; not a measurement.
{"formula": "NaFe3(SO4)2(OH)6", "space_group": "C2", "property": "magnetic ordering temperature, exchange couplings and magnons", "method": {"name": "r²SCAN+U (U = 2.5 eV on Fe) fit to collinear orders' energies, with a classical Monte Carlo", "program": "The DFT code and UppASD 6.0.2", "known_error": "On oxides and fluorides with a U it was mostly too low, and came within a quarter of the measured ordering temperature for 7 of 9 in our first test but only 1 of 11 in a second, where it gave 0.1 to 2 times the measured one, and it was far too high for a ferromagnetic iodide."}, "notes": ["These values belong to the calculated collinear order, which may well not be the real one, and another order would have others.", "The couplings are from the energies of collinear orders, with the relaxed crystal held. 23 runs were made, in cells of up to 104 atoms. The k-meshes have 12 to 24 points.", "The model leaves out anisotropy, which can hold a collinear order against a small gain.", "The Curie–Weiss temperature is much rougher than an ordering temperature, and can have the wrong sign where couplings compete.", "A coupling's neighbours are the number of such pairs that an atom of its first site has, on average.", "With the same couplings, quantum spins S would have mean-field and Curie–Weiss temperatures (S + 1)/S times as large as these classical ones.", "With a U the couplings and magnons may still be too strong. Classical spins order too low, which can hide that in the temperature.", "An element's sites are numbered as they come in the structure.", "The remaining notes are on the crystal's structure and ground state.", "In our tests on oxides, the gap in r²SCAN with a U missed measured ones by 0.5 eV on average, and was about as often too wide as too narrow.", "r²SCAN+U can choose the wrong magnetic order, or give one to a crystal that really has none."], "caution": "Some of these results are doubtful; see the notes after them.", "values": {"neel_temperature_K": null, "mean_field_temperature_K": null, "curie_weiss_temperature_K": -443, "model_keeps_the_order": false, "magnon_bandwidth_meV": null, "mean_spins_with_what_they_induce_μB": {"Fe2": 5.0, "Fe1": 5.0}, "chief_couplings": [{"pair": "Fe2–Fe1", "distance_Å": 3.66, "neighbours": 1, "spins": "opposed", "J_meV": -29.1}, {"pair": "Fe2–Fe1", "distance_Å": 3.68, "neighbours": 1, "spins": "parallel", "J_meV": -26.2}, {"pair": "Fe2–Fe1", "distance_Å": 6.36, "neighbours": 2, "spins": "half opposed", "J_meV": -0.6}, {"pair": "Fe2–Fe2", "distance_Å": 3.67, "neighbours": 2, "spins": "opposed", "J_meV": -29.1}, {"pair": "Fe2–Fe2", "distance_Å": 6.94, "neighbours": 2, "spins": "opposed", "J_meV": -0.45}]}, "measured": ["The measured magnetic order is antiferromagnetic, k = (0, 0, 3/2), at low temperature (quoted by Wills, arXiv:cond-mat/0110624, 2001).", "The measured Néel temperature is 62 K, the upper of two transitions (quoted by Wills, arXiv:cond-mat/0110624, 2001).", "A real order can be non-collinear, or repeat over a longer distance than any of the few arrangements that are calculated.", "Measured on NaFe3(SO4)2(OH)6 (jarosite, R-3m): Curie-Weiss temperature -825 K (DC magnetic susceptibility)."], "structure": {"cell": {"a": 11.782, "b": 7.344, "c": 6.936, "beta": 121.2}, "sites": [["Na", "2a", 0, 0, 0], ["Fe", "2b", 0, 0.9812, 0.5], ["Fe", "4c", 0.249, 0.7322, 0.9998], ["H", "4c", 0.012, 0.688, 0.6936], ["H", "4c", 0.0126, 0.2781, 0.6919], ["H", "4c", 0.1931, 0.4824, 0.7183], ["S", "4c", 0.1868, 0.4819, 0.3141], ["O", "4c", 0.069, 0.1704, 0.7434], ["O", "4c", 0.07, 0.7944, 0.7421], ["O", "4c", 0.098, 0.4828, 0.4036], ["O", "4c", 0.1613, 0.3165, 0.1744], ["O", "4c", 0.1615, 0.6471, 0.1742], ["O", "4c", 0.1734, 0.9818, 0.4955], ["O", "4c", 0.2426, 0.4826, 0.8827]], "relaxed_in": "r²SCAN+U (U = 2.5 eV on Fe)", "starting_structure": "a measured one from the Crystallography Open Database"}, "ground_state": {"method": "r²SCAN+U", "program": "dft", "energy_above_hull_meV_per_atom": 0, "magnetic_order": "antiferromagnetic"}, "notes_on_the_results": {"notes": ["They are fitted to E = −Σ J e·e over pairs of unit vectors, so a positive J favours parallel spins. There are 16 couplings, out to 6.9 Å, which take in those of longer bonds. Of the couplings, 10 are too small to tell from none, and taken as none. The fit misses the energies by 0.41 meV per spin, where those energies span 79 meV per spin.", "All of one atom's couplings add up to: Fe2 +61.9, Fe1 +5.73 meV. In such a sum each counts as positive where it favours this order. In the model, parallel spins lie 79 meV per spin above this order, with the structure held.", "Cooled in UppASD, the model ends in a spiral or canted state, 7.3 meV per spin below this order. That gain is 25.3% of the cooled state's energy. In that state the Fe2–Fe2 pairs at 3.67 Å that are opposed in this order have a mean cosine of −0.53, and the Fe2–Fe1 pairs at 3.68 Å that are parallel in this order have a mean cosine of −0.40.", "In a classical Monte Carlo (UppASD) the cooled state orders at 21 K, against 229 K in mean field. Since that state isn't the collinear order that was calculated, neither of its temperatures is given as a value. In one direction its order has next to no stiffness, since its layers or chains are hardly coupled or since couplings cancel, and a lone layer or chain of such spins never quite orders. So the Monte Carlo's figure is only an estimate: the temperature at which the order spreads across the finite sample that was simulated, or across one of its layers. Whether and where the real crystal orders would depend on its anisotropy and on quantum fluctuations, which are left out.", "The remaining notes are on the crystal's structure and ground state.", "The crystal's relaxation began in space group R-3m with 26 atoms in the primitive cell, and didn't keep that symmetry.", "In rougher runs, whose k-points may differ, another magnetic order has nearly the lowest one's energy, and a gap in r²SCAN+U that is about 0.3 eV narrower.", "A non-collinear magnetic order, of which none was calculated, is likely to be lower."]}, "run_times": {"this_property": ["r²SCAN+U single point, 23 runs (spin-polarised): from 20 s (52 atoms, 24 k-points) to 67 s (104 atoms, 12 k-points) on 16 vCPUs (AMD EPYC), summing to 16 min.", "UppASD, classical Heisenberg Monte Carlo temperature scan with the model's ground state (6 spins and 24 couplings per cell, supercells of some thousands of spins): 33 s on 16 vCPUs (Intel Xeon).", "Together these used 4.4 vCPU-hours."]}}